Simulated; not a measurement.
{"material": "amorphous Ge₂₉Te₃₁S₂₄Se₁₆", "family": "selector and phase-change alloys", "design": {"base": "Te", "second": "Se", "second_percent": 16, "third": "S", "third_percent": 24, "fourth": "Ge", "fourth_percent": 29}, "nominal_atomic_percent": {"Ge": 29.0, "S": 24.0, "Se": 16.0, "Te": 31.0}, "method": "One cell of this glass, which learned potentials quenched from the melt and DFT then relaxed. One cell's values scatter about the glass's. The melts were cooled under a load, which was chosen to bring six trial glasses near their measured densities. So fast a quench leaves more disorder than a real glass has, and the composition may really crystallise or unmix. VASP then calculated the cells in r²SCAN+rVV10 at one k-point, without spin. A cell counts as relaxed if no force is over 0.15 eV/Å. A learned potential proposes how the ions follow a strain or a field, and directions in which it slides are pinned. That can leave one cell's modulus a fifth too high. The moduli are Voigt's averages, an upper bound. Neighbours are counted within 0.4 Å of the sum of their covalent radii but not across four-membered rings, and their means are over the atoms. The mean bond length averages each kind of bond's median. The formation energy is from the elements' crystals and molecules, whose runs had their own cutoff and k-meshes, with no correction. The electrons' responses are plain r²SCAN's. The spectrum is of independent electrons on a finer mesh, with the empty bands raised by HSE06's shift. Tauc's line is fitted where α is 100,000 to 400,000 per cm. The index is at 1550 nm, from that spectrum alone. The index leaves out the defects' absorption, below the Tauc gap or under 0.25 eV in r²SCAN. A nearly gapless cell's index can be a fifth from the others'.", "check_against_measurements": {"summary": "Against measurements on chalcogenide films and glasses, this method's mean error, and its root-mean-square error in a change, were: density 3% low and 4% (32 cases, and 1 with no value); Young's modulus 14% low and 20% (32 cases); index 7% high and 11% (18 cases); dielectric constant κ 4% high and 24% (8 cases, and 2 with no value); Tauc gap 22% low and 29% (27 cases). Over amorphous materials of all sorts, they were 1% high and 2% for 50 bond lengths, and 1% high and 13% for 53 coordination numbers. Between like materials the Tauc gap did no better than predicting no change. There were too few cases to judge dielectric constant κ. No formation energy or thermal conductivity was compared.", "properties": {"density": {"bar": "met", "least_change_taken_as_resolved": "10%"}, "Young's modulus": {"bar": "missed, with an error in a change of 20%, against a bar of 13% and 44% for predicting no change", "least_change_taken_as_resolved": "22%"}, "refractive index": {"bar": "missed, with an error in a change of 11%, against a bar of 3.5% and 22% for predicting no change", "least_change_taken_as_resolved": "13%"}, "mean bond length": {"bar": "missed, with an error in a change of 2.7% among films, against a bar of 2% and 22% for predicting no change", "least_change_taken_as_resolved": "4%"}, "mean coordination number": {"bar": "missed, with an error in a change of 13% (15% among films), against a bar of 10% and 69% for predicting no change", "least_change_taken_as_resolved": "17%"}}, "failed": {"Tauc gap, between like materials": "an error in a change of 29%, against a bar of 9% and 24% for predicting no change"}}, "atoms_in_the_cell": {"Ge": 29, "S": 24, "Se": 16, "Te": 31}, "density_g_per_cm3": 4.431, "youngs_modulus_gpa": 23.277, "mean_coordination": 2.56, "mean_bond_length_angstrom": 2.435, "formation_energy_ev_per_atom": -0.13, "bulk_modulus_gpa": 16.773, "shear_modulus_gpa": 9.174, "failures": [], "structure_from_the_learned_potential": {"cubic_cell_side_angstrom": 14.519, "positions_angstrom": {"Ge": [[1.982, 8.859, 7.986], [9.548, 4.602, 0.363], [4.688, 7.475, 5.999], [4.711, 0.744, 12.628], [4.783, 10.079, 13.636], [2.521, 10.599, 11.019], [2.497, 12.593, 13.815], [12.727, 1.249, 7.243], [12.142, 6.087, 2.314], [9.906, 0.708, 0.692], [2.589, 0.803, 6.889], [4.877, 14.329, 4.604], [7.82, 1.506, 5.083], [6.579, 3.668, 12.521], [3.066, 5.835, 3.097], [13.511, 13.855, 4.26], [12.208, 11.736, 0.656], [8.187, 0.648, 11.558], [7.731, 4.887, 6.215], [10.962, 14.146, 4.545], [4.831, 7.566, 1.305], [5.726, 13.615, 6.808], [12.247, 8.482, 14.407], [9.999, 6.285, 8.246], [12.637, 2.983, 0.477], [2.981, 3.799, 11.899], [1.903, 0.101, 2.113], [0.625, 3.32, 8.69], [1.838, 3.543, 0.759]], "S": [[2.968, 4.87, 13.882], [10.089, 1.651, 4.956], [2.828, 10.56, 0.115], [1.258, 4.582, 2.638], [12.076, 0.828, 0.23], [4.509, 13.534, 14.044], [5.825, 2.155, 13.952], [6.732, 0.34, 3.48], [6.805, 4.287, 8.1], [10.455, 8.275, 7.365], [3.715, 1.65, 5.164], [13.571, 10.165, 13.898], [5.016, 4.25, 11.023], [2.649, 2.473, 8.37], [0.13, 2.793, 14.052], [8.431, 2.864, 11.521], [9.934, 6.244, 1.883], [7.161, 3.566, 4.53], [1.569, 12.476, 11.805], [2.015, 10.904, 8.895], [4.872, 7.857, 13.601], [9.955, 4.922, 6.47], [13.468, 6.781, 0.64], [0.851, 13.562, 0.427]], "Se": [[11.381, 4.244, 13.456], [3.804, 13.708, 8.153], [4.878, 10.684, 11.358], [3.343, 1.813, 1.402], [2.556, 1.454, 11.99], [5.163, 5.356, 2.066], [1.759, 8.486, 11.793], [6.028, 0.039, 10.793], [8.674, 13.967, 13.58], [12.49, 3.745, 2.705], [3.157, 5.721, 5.45], [10.906, 7.725, 12.607], [8.799, 2.625, 1.508], [7.192, 0.932, 7.3], [2.617, 7.912, 2.058], [0.08, 1.149, 3.184]], "Te": [[9.772, 13.232, 2.418], [9.633, 14.143, 9.642], [7.606, 6.31, 9.407], [6.823, 11.382, 7.534], [11.839, 5.461, 9.91], [13.907, 8.715, 10.915], [11.275, 12.443, 11.156], [13.903, 3.599, 6.479], [1.219, 5.109, 10.478], [9.106, 9.501, 13.153], [13.747, 11.442, 3.078], [11.192, 2.751, 9.744], [4.201, 9.796, 4.928], [13.653, 1.404, 9.84], [12.321, 9.739, 4.934], [7.183, 7.278, 5.384], [10.557, 9.713, 1.43], [13.263, 7.17, 4.426], [1.567, 9.572, 5.537], [6.697, 11.093, 0.562], [6.859, 8.914, 2.272], [8.204, 9.199, 10.416], [0.285, 13.868, 6.607], [13.203, 12.248, 9.241], [7.55, 5.758, 13.697], [14.253, 7.602, 8.399], [3.305, 12.766, 3.282], [4.222, 7.642, 8.537], [10.772, 12.398, 6.485], [8.481, 11.158, 5.405], [10.688, 9.956, 9.239]]}}, "structure_relaxed_by_dft": {"cubic_cell_side_angstrom": 14.476, "positions_angstrom": {"Ge": [[2.113, 8.87, 7.886], [9.49, 4.618, 0.46], [4.778, 7.397, 5.865], [4.694, 0.769, 12.57], [4.779, 10.094, 13.644], [2.596, 10.584, 10.97], [2.466, 12.596, 13.747], [12.686, 1.191, 7.391], [12.111, 6.08, 2.313], [9.822, 0.717, 0.708], [2.559, 0.968, 6.843], [4.813, 14.202, 4.634], [7.763, 1.391, 5.091], [6.583, 3.686, 12.489], [3.04, 5.761, 3.057], [13.416, 13.797, 4.335], [12.125, 11.732, 0.611], [8.18, 0.634, 11.598], [7.756, 4.733, 6.218], [10.859, 13.962, 4.625], [4.8, 7.498, 1.255], [5.569, 13.547, 6.894], [12.126, 8.497, 14.328], [10.061, 6.131, 8.195], [12.56, 2.99, 0.464], [2.974, 3.829, 11.802], [1.827, 0.118, 2.106], [0.591, 3.461, 8.649], [1.782, 3.54, 0.704]], "S": [[2.917, 4.882, 13.807], [10.037, 1.531, 5.039], [2.781, 10.559, 0.102], [1.199, 4.543, 2.612], [11.956, 0.856, 0.109], [4.49, 13.523, 14.003], [5.769, 2.194, 13.914], [6.698, 0.193, 3.503], [6.9, 4.117, 8.142], [10.428, 8.144, 7.296], [3.705, 1.635, 5.064], [13.442, 10.18, 13.757], [5.039, 4.316, 10.989], [2.639, 2.821, 8.079], [0.08, 2.754, 13.963], [8.478, 2.852, 11.581], [9.887, 6.248, 1.999], [7.128, 3.451, 4.518], [1.581, 12.461, 11.715], [2.207, 10.901, 8.819], [4.854, 7.869, 13.513], [10.006, 4.745, 6.436], [13.395, 6.825, 0.618], [0.796, 13.538, 0.4]], "Se": [[11.303, 4.327, 13.471], [3.699, 13.941, 8.285], [4.948, 10.753, 11.381], [3.278, 1.811, 1.37], [2.557, 1.473, 11.851], [5.142, 5.282, 2.024], [1.803, 8.503, 11.781], [6.033, 0.126, 10.728], [8.508, 13.908, 13.628], [12.425, 3.726, 2.699], [3.184, 5.664, 5.41], [10.74, 7.713, 12.578], [8.745, 2.627, 1.582], [7.116, 0.865, 7.295], [2.574, 7.826, 1.993], [14.44, 1.124, 3.173]], "Te": [[9.738, 13.165, 2.41], [9.758, 14.138, 9.758], [7.658, 6.205, 9.318], [6.639, 11.387, 7.825], [11.866, 5.444, 9.971], [13.932, 8.802, 10.846], [11.287, 12.254, 11.143], [13.65, 3.62, 6.536], [1.33, 5.283, 10.353], [9.042, 9.618, 12.991], [13.675, 11.436, 3.076], [11.283, 2.719, 9.908], [4.365, 9.69, 4.701], [13.818, 1.415, 9.86], [12.275, 9.66, 4.9], [7.28, 7.111, 5.319], [10.479, 9.738, 1.429], [13.312, 7.155, 4.383], [1.724, 9.589, 5.45], [6.574, 11.1, 0.759], [6.893, 8.756, 2.213], [8.255, 9.17, 10.274], [0.433, 13.777, 6.571], [13.14, 12.45, 9.109], [7.528, 5.77, 13.712], [14.329, 7.655, 8.318], [3.24, 12.718, 3.222], [4.334, 7.613, 8.413], [10.59, 12.138, 6.536], [8.171, 11.006, 5.61], [10.793, 9.801, 9.131]]}}, "run_times": ["melt and quench on a learned NEP in LAMMPS, and an anneal on PET-MAD-S 1.6, 6 runs (100 atoms): 1,011 to 1,355 s each on 4 vCPUs (AMD EPYC).", "r²SCAN+rVV10 relaxation in VASP, 6 runs (100 atoms): 578 to 1,935 s each on 16 vCPUs (AMD EPYC, Intel Xeon).", "r²SCAN response to a field in VASP, 4 runs (100 atoms): 1,697 to 4,434 s each on 16 vCPUs (AMD EPYC, Intel Xeon).", "r²SCAN+rVV10 force constants in VASP, 4 runs (100 atoms): 757 to 960 s each on 16 vCPUs (AMD EPYC).", "r²SCAN+rVV10 elastic constants in VASP, 6 runs (100 atoms): 907 to 1,813 s each on 16 vCPUs (AMD EPYC, Intel Xeon).", "HSE06 levels in VASP, 4 runs (100 atoms): 166 to 234 s each on 16 vCPUs (AMD EPYC).", "r²SCAN optical spectrum in VASP, 4 runs (100 atoms): 452 to 851 s each on 16 vCPUs (AMD EPYC, Intel Xeon)."]}